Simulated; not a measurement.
{"formula": "CaSnF4", "space_group": "P4/mmm", "property": "orbital make-up of the electronic states", "method": {"name": "r²SCAN, with Löwdin's projections of the states", "program": "our DFT code", "known_error": "In our tests on 61 crystals, our DFT code and VASP agreed within 0.05 eV on a centre and 1 point on a share nine times in ten, but another choice of orbitals often changes a share by 10 to 60% of itself, and typically moves a centre by 0.1 eV, or by 0.3 for an early metal's d and 0.7 for a metal's p."}, "notes": ["Our DFT code projects the states on free atoms' orbitals, made orthogonal by Löwdin's method, and our own script averages over energy, so counts and shares are approximate.", "A shell's centre is the mean energy of the middle 80% of its filled states, over all its element's atoms, and its marks are the means around their 10% and 90% points. Its count includes its share of the bonds, so a formally empty shell has one too.", "What a shell has below the lowest energy that is counted, as in the 2s bands of N, O and F, is left out, so its count can be short.", "Energies are from the valence-band top, and states are counted down to −12 eV, or −17 for Sn 5s. A shell may have gaps between its marks, so its centre is a mean and needn't be a level. Weight in a distant band can pull a mark far out, and the centre too.", "The shares of the highest filled and the lowest empty state are means over any states that are degenerate with them. Those within 0.3 eV can differ, since a flatter band nearby can outweigh that state.", "The rest of the states lies in shells that aren't named, such as most elements' outer s, or in no orbital, as between the atoms. Most metals' empty p shells aren't projected on, so their neighbours' counts and shares take in part of that weight.", "The empty d shell of Ca is projected on for the shares, and not for the counts.", "The d shell of Ca is wide enough to take in part of the neighbours' states, so its weight in the filled states can be too high.", "These states are calculated without spin–orbit coupling, which would split Sn 5p.", "The remaining notes are on the crystal's structure and ground state.", "The gap of a halide in r²SCAN is typically 25 to 35% too narrow, by our tests."], "values": {"filled_shells": {"Sn 5s": {"electrons_per_atom": 1.9, "centre_eV": -3.36, "lower_mark_eV": -6.9, "upper_mark_eV": -0.2}, "Sn 5p": {"electrons_per_atom": 0.7, "centre_eV": -4.82, "lower_mark_eV": -5.4, "upper_mark_eV": -3.8}, "F 2p": {"electrons_per_atom": 5.7, "centre_eV": -4.05, "lower_mark_eV": -5.3, "upper_mark_eV": -2.9}}, "shares_within_0.3_eV_of_the_valence_band_top_percent": {"Sn 5s": 51, "F 2p": 46, "Ca 3d": 1, "the rest": 1}, "shares_within_0.3_eV_of_the_conduction_band_bottom_percent": {"Sn 5p": 65, "F 2p": 10, "Ca 3d": 9, "the rest": 15}, "shares_of_the_highest_filled_state_percent": {"Sn 5s": 57, "F 2p": 42, "the rest": 1}, "shares_of_the_lowest_empty_state_percent": {"Sn 5p": 68, "Ca 3d": 5, "the rest": 27}}, "structure": {"cell": {"a": 3.957, "c": 5.707}, "sites": [["Ca", "1a", 0, 0, 0], ["Sn", "1d", 0.5, 0.5, 0.5], ["F", "4i", 0, 0.5, 0.2344]], "relaxed_in": "r²SCAN", "starting_structure": "a calculated one from the Materials Project"}, "ground_state": {"method": "r²SCAN", "program": "our DFT code", "energy_above_hull_meV_per_atom": 88, "magnetic_order": "none"}, "run_times": {"this_property": ["Our DFT code, r²SCAN single point with density of states, 2 runs (6 atoms, 245 k-points, 1,960-point k-mesh for the density of states): 12 s each on 4 vCPUs (AMD EPYC).", "Of these, the runs added for the analysis of the shells (methods run: r²SCAN) used 48 vCPU-seconds.", "Of these, the runs added for the analysis of the band edges (methods run: r²SCAN) used 48 vCPU-seconds.", "A calculation may also rest on runs that weren't added for it."]}}